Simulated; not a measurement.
{"formula": "Bi2NiRuO8", "space_group": "Cmmm", "property": "band gap and magnetic moments under pressure", "method": {"name": "r²SCAN+U (U = 2.4 eV on Ni), from cells of slightly less and more volume with the shape and atoms relaxed, at 0 K", "program": "dft", "known_error": "In our tests of r²SCAN on nine mostly stiff crystals without moments, the gap's dE/d ln V was on average 1.0 eV from the measured one and its dE/dP 7 meV per GPa, though a soft crystal's error per GPa can be many times that, and those tests say nothing of a magnet's slopes."}, "notes": ["The slopes leave out spin–orbit coupling, which can change them.", "The remaining notes are on the crystal's structure and ground state.", "The magnetic orders were compared without spin–orbit coupling, which is strong on Ru, and can change which is lowest.", "r²SCAN+U can choose the wrong magnetic order, or give one to a crystal that really has none."], "caution": "The crystal's structure or ground state is in some doubt; see the notes after the results.", "values": {"gap_slope_with_pressure_meV_per_GPa": 22.7, "gap_slope_with_log_volume_eV": -3.55, "least_direct_gap_slope_with_log_volume_eV": -3.12, "log_moment_slope_with_log_volume": 0.86, "hydrostatic_bulk_modulus_GPa": 157}, "structure": {"cell": {"a": 6.623, "b": 6.685, "c": 6.612}, "sites": [["Bi", "4k", 0, 0, 0.246], ["Ni", "2b", 0.5, 0, 0], ["Ru", "2c", 0.5, 0, 0.5], ["O", "4i", 0, 0.2033, 0], ["O", "4j", 0, 0.2071, 0.5], ["O", "8o", 0.3179, 0, 0.2627]], "relaxed_in": "r²SCAN+U (U = 2.4 eV on Ni)", "starting_structure": "a calculated one from the Alexandria database"}, "ground_state": {"method": "r²SCAN+U", "program": "dft", "energy_above_hull_meV_per_atom": 55, "band_gap_eV": 0.26, "band_gap_with_spin_orbit_eV": 0.28, "magnetic_order": "antiferromagnetic"}, "notes_on_the_results": {"notes": ["With 1% less and more volume (steps of 0.01 in ln V), and the shape and atoms relaxed, in the same magnetic order, the pressure changes by +1.61 and −1.52 GPa, which is a bulk modulus of 157 GPa. Each 1% of volume changes a by 0.43%, b by 0.38% and c by 0.19%.", "The r²SCAN+U gap changes by +35 meV when squeezed and by −36 meV when stretched, so dE/d ln V is −3.55 eV and dE/dP is 22.7 meV per GPa.", "The least direct gap changes by +32 meV when squeezed and by −30 meV when stretched, so its dE/d ln V is −3.12 eV and its dE/dP is 19.9 meV per GPa.", "The integral of the spin density's size, which is 0.34 μB per atom, changes by −0.83% when squeezed and by +0.89% when stretched, so d ln m/d ln V is 0.86.", "The remaining notes are on the crystal's structure and ground state.", "In its magnetic order, a distortion shifts atoms by up to 0.03 Å, which is averaged out in the structure that is given.", "The crystal has moments on Ru, which has no U, and in our tests on such compounds so narrow a gap in r²SCAN+U was typically a seventh of HSE06's."]}, "run_times": {"this_property": ["r²SCAN+U relaxation in a fixed cell, 7 runs (24 atoms, 140 k-points, spin-polarised): from 17 s (1 step) to 57 s (4 steps) on 16 vCPUs (AMD EPYC), summing to 4.7 min.", "r²SCAN+U single point with band energies, 3 runs (24 atoms, 140 k-points, spin-polarised): from 39 s (bands at 122 k-points) to 49 s (bands at 123 k-points) on 16 vCPUs (AMD EPYC), summing to 2.2 min.", "Together these used 1.8 vCPU-hours."]}}